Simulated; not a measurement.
{"material": "amorphous In₅₁Ge₂₂Si₁₄Zn₁₃ oxide", "nominal_atomic_percent": {"Ge": 8.41, "In": 19.5, "O": 61.76, "Si": 5.35, "Zn": 4.97}, "how_its_cells_were_made": "The learned potential PET-MAD-S 1.6 cooled 6 melts of about 102 atoms (starting temperature 3100 to 3700 K) at 68 to 82 K/ps, with its pressure corrected to DFT's, to 45% of their starting temperature, and then to 300 K in a few ps. VASP, in r²SCAN+rVV10 without spin, then relaxed each glass's atoms and volume at 0 K. Springs kept the hot anions from pairing. So fast a quench leaves more disorder than a real glass has, and the composition may really crystallise or unmix.", "cell": "Number 5 of 6. One cell's values scatter about the glass's.", "atoms_in_the_cell": {"Ge": 9, "In": 20, "O": 63, "Si": 5, "Zn": 5}, "structure": {"method": "A learned potential's quench, last relaxed in r²SCAN+rVV10 by our DFT code.", "cubic_cell_side_angstrom": 11.139, "positions_angstrom": {"Ge": [[7.92, 9.59, 6.34], [0.67, 0.11, 5.51], [0.11, 7.81, 8.65], [9.64, 6.93, 6.0], [3.89, 6.37, 7.25], [5.0, 11.13, 9.62], [7.62, 0.18, 0.71], [1.52, 9.67, 2.04], [10.8, 3.43, 2.25]], "In": [[3.23, 0.58, 3.34], [9.69, 9.08, 0.41], [6.17, 2.67, 9.98], [6.81, 4.51, 7.16], [5.45, 5.86, 10.32], [6.11, 10.45, 3.67], [4.26, 8.6, 2.2], [10.74, 4.59, 8.04], [11.09, 6.79, 2.68], [8.86, 0.95, 4.15], [3.13, 3.55, 8.77], [10.18, 5.68, 11.01], [2.25, 10.48, 8.29], [7.4, 3.6, 1.75], [9.79, 2.22, 10.82], [8.23, 1.34, 7.66], [4.83, 1.21, 6.65], [9.53, 4.02, 5.08], [3.19, 8.16, 10.34], [2.44, 1.68, 0.27]], "O": [[0.98, 5.78, 0.79], [0.45, 1.11, 6.97], [0.32, 2.45, 0.95], [8.59, 10.45, 7.66], [2.45, 8.42, 1.18], [2.41, 9.63, 3.57], [6.07, 0.52, 11.03], [5.15, 8.04, 0.35], [9.76, 4.1, 9.85], [10.4, 10.78, 4.68], [4.68, 10.62, 2.19], [2.85, 3.98, 4.49], [0.31, 4.14, 6.06], [5.15, 4.32, 8.87], [1.85, 0.18, 1.58], [5.68, 8.32, 3.62], [3.5, 10.24, 10.19], [2.65, 5.22, 7.51], [9.98, 1.52, 8.89], [7.84, 2.08, 0.39], [1.41, 7.04, 4.13], [9.62, 7.1, 1.19], [1.68, 1.24, 4.63], [10.09, 8.65, 9.58], [9.02, 5.56, 7.01], [10.02, 2.57, 3.54], [7.73, 0.05, 2.48], [8.81, 8.34, 5.48], [5.22, 4.08, 3.45], [7.43, 4.64, 4.95], [6.44, 8.69, 6.5], [3.11, 2.18, 7.2], [9.92, 6.1, 4.5], [6.04, 9.54, 9.47], [7.53, 9.36, 0.5], [3.22, 5.02, 2.02], [9.39, 4.23, 1.47], [4.72, 0.44, 4.78], [1.58, 9.98, 6.33], [7.47, 10.86, 5.19], [11.04, 9.08, 2.06], [4.42, 7.28, 8.71], [4.08, 1.7, 9.98], [7.1, 7.11, 10.12], [5.83, 2.93, 5.91], [1.7, 8.53, 8.87], [8.84, 2.21, 5.91], [7.18, 2.49, 3.49], [0.96, 3.12, 8.64], [5.44, 5.91, 6.48], [3.64, 7.72, 6.13], [3.38, 2.42, 2.29], [3.38, 6.12, 10.81], [11.05, 7.55, 6.9], [0.48, 4.67, 3.09], [6.1, 4.24, 0.34], [2.52, 3.74, 10.87], [7.64, 3.2, 8.48], [9.34, 0.04, 0.19], [0.2, 6.18, 9.25], [1.29, 0.73, 9.53], [6.11, 1.05, 8.43], [4.25, 10.62, 7.8]], "Si": [[6.36, 3.49, 4.49], [2.45, 5.14, 0.58], [6.52, 8.52, 10.67], [0.4, 1.61, 8.48], [3.62, 3.84, 3.08]], "Zn": [[1.91, 2.82, 5.84], [1.41, 5.28, 4.81], [5.15, 8.88, 7.81], [5.57, 7.43, 5.25], [2.06, 8.45, 5.22]]}}, "density": {"method": "The volume that VASP's r²SCAN+rVV10 gave after the learned potential's quench.", "known_error": "It was 4% from the measured density (root mean square) in 45 oxide glasses and dense films.", "g_per_cm3": 5.32}, "thermal_conductivity": {"method": "Calculated by the harmonic theory of Allen and Feldman, in r²SCAN+rVV10 without spin, by our plane-wave PAW DFT code. That relaxed the cell's atoms again at its volume, to 0.003 eV/Å, and found its force constants by perturbation theory, at 500 eV and Γ. They were interpolated to 4×4×4 wavevectors, with the long-ranged forces of the Born charges. A mode's diffusivity sums its couplings to the others by the heat flux, and we gave that sum's delta function a Gaussian's standard deviation of 1.1 meV, which is four spacings of the lower half of the modes. The modes have Bose–Einstein statistics, and the structure is frozen at every temperature. Anharmonicity, the long free paths of sound waves, any electrons' heat and a film's interfaces are left out.", "known_error": "It usually reads low, and it failed its check on films. For about 55 bulk oxide glasses at room temperature, it gave a median 0.8 of the measured value, and 0.65 to 1.1 for eight in ten. About a quarter of those were measured as diffusivities, which we multiplied by our own heat capacities. For 19 oxide and nitride films the median was 0.8 too, but that range was 0.5 to 1.6, and it predicted the changes between one laboratory's films no better than assuming none. In–Zn and In–Ga–Zn oxides read 0.45 to 0.75, and no oxide of Hf or Zr could be checked. Other temperatures are nearly unchecked, and the cold values can be much lower still, as Si₃N₄'s was at 100 K.", "at_300_k_w_per_m_k": 0.611, "along_x_y_and_z_at_300_k_w_per_m_k": [0.574, 0.652, 0.608], "by_temperature_w_per_m_k": {"100 K": 0.371, "150 K": 0.472, "200 K": 0.537, "250 K": 0.581, "300 K": 0.611, "400 K": 0.649, "500 K": 0.67, "600 K": 0.682}}, "dielectric_response": {"method": "Perturbation theory in r²SCAN+rVV10 by our DFT code, on a shifted 2×2×2 mesh, with the ions' part from the harmonic modes at Γ. One soft mode can dominate that part in a cell.", "known_error": "These weren't themselves checked against measurements. In 356 oxide cells both constants were a median 2% above those of a method in VASP, whose static constant erred by about 25% against measured oxides. That one was 1.6 to 1.8 times too high for five of nine films with much La or Zr, and only 0.4 to 0.6 of the four highest measured constants, those of Nb₂O₅, SrTa₂O₆, LaLuO₃ and a bismuth borate.", "electronic_dielectric_constant": 3.56, "static_dielectric_constant": 11.2, "mean_born_charges_e": {"Ge": 3.35, "In": 3.18, "O": -1.92, "Si": 3.26, "Zn": 2.14}}, "run_times": ["r²SCAN+rVV10 relaxation, perturbation theory with a field and Allen–Feldman sums in our DFT code (102 atoms): 669 s on 16 vCPUs (AMD EPYC)."]}